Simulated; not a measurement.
{"formula": "RbAg(NO3)2", "space_group": "P2_1/c", "property": "band gap under pressure", "method": {"name": "r²SCAN, from cells of slightly less and more volume with the shape and atoms relaxed, at 0 K", "program": "dft", "known_error": "In our tests of r²SCAN on nine mostly stiff crystals without moments, the gap's dE/d ln V was on average 1.0 eV from the measured one and its dE/dP 7 meV per GPa, though a soft crystal's error per GPa can be many times that."}, "notes": ["The remaining notes are on the crystal's structure and ground state.", "r²SCAN puts Cu's and Ag's filled d levels too high, so such a compound's gap is typically 0.8 to 1.5 eV too narrow, and can close."], "structure": {"cell": {"a": 8.239, "b": 5.036, "c": 14.102, "beta": 95.58}, "sites": [["Rb", "4e", 0.2358, 0.0475, 0.4385], ["Ag", "4e", 0.3032, 0.5739, 0.2225], ["N", "4e", 0.0639, 0.1318, 0.1687], ["N", "4e", 0.4385, 0.0354, 0.1047], ["O", "4e", 0.0693, 0.519, 0.3516], ["O", "4e", 0.0889, 0.1439, 0.6317], ["O", "4e", 0.1733, 0.0305, 0.225], ["O", "4e", 0.3311, 0.5424, 0.5432], ["O", "4e", 0.4763, 0.225, 0.6124], ["O", "4e", 0.489, 0.132, 0.8382]], "relaxed_in": "r²SCAN", "starting_structure": "a measured one from the Crystallography Open Database"}, "values": {"gap_slope_with_pressure_meV_per_GPa": -49.5, "gap_slope_with_log_volume_eV": 1.17, "least_direct_gap_slope_with_log_volume_eV": 1.17, "hydrostatic_bulk_modulus_GPa": 23.6}, "ground_state": {"method": "r²SCAN", "program": "dft", "energy_above_hull_meV_per_atom": 0, "band_gap_eV": 2.91, "magnetic_order": "none"}, "notes_on_the_results": {"notes": ["With 2% less and more volume (steps of 0.02 in ln V), and the shape and atoms relaxed, the pressure changes by +0.51 and −0.43 GPa, which is a bulk modulus of 23.6 GPa. Each 1% of volume changes a by 0.33%, b by 0.18% and c by 0.53%, and the angles too.", "The r²SCAN gap changes by −25 meV when squeezed and by +22 meV when stretched, so dE/d ln V is 1.17 eV and dE/dP is −49.5 meV per GPa.", "The gap stays direct, so the least direct gap has nearly the same slope."]}, "run_times": {"this_property": ["r²SCAN relaxation in a fixed cell, 9 runs (40 atoms, 72 k-points): from 22 s (3 steps) to 2.0 min (4 steps) on 16 vCPUs, summing to 9.4 min.", "r²SCAN single point with band energies, 3 runs (40 atoms, 18 k-points, bands at 32 k-points): 12 to 23 s each on 16 vCPUs, summing to 48 s.", "Together these used 2.7 vCPU-hours."]}}